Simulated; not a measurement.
{"material": "amorphous La₀.₉Zn₀.₁O₁.₄₅ on Ga₂AsP", "family": "amorphous insulators on silicon, germanium and other cubic channels", "design": {"channel": "Ga2AsP", "host": "La", "guest": "Zn", "share": 0.1, "nitrogen": 0}, "what": "one cell of amorphous La₀.₉Zn₀.₁O₁.₄₅", "formula": "La34Zn4O55", "method": "Quenched from the melt with the learned potential PET-MAD, which also gave the vibrations, and relaxed with its cell in r²SCAN (our DFT code). The gap with vibrations is from one snapshot, so its difference from the gap at rest is noisy. A gap is at Γ. It passes over one filled level for every 20 anions, and up to as many empty ones that are spread over fewer than ten atoms. The optical permittivity is from r²SCAN in VASP.", "check_against_measurements": {"summary": "This method failed its check, against internal photoemission from one group on 12 channels and photoemission from seven groups on silicon. Between channels, a change in the insulator's conduction edge over the channel's valence edge was 0.68 eV off (root mean square), where 0.5 was allowed and predicting no change gives 0.70. A change of insulator was 0.69 eV off for electrons, against 0.64, and 0.87 for holes, against 0.92. Without silica, both were about twice as far off as predicting no change. Against internal photoemission, the conduction edges of insulators other than silica lay 0.5 eV too low on silicon, on average, and 0.5 eV too high on germanium. Barriers for holes were 0.7 eV too high on average, and Al₂O₃'s and HfO₂'s on silicon 0.9 to 2.3 eV too high. Nine of the alloy channels weren't compared, SiGe among them. The channel's gap, which the barrier for electrons subtracts, is unchecked, as are the density, the permittivity and the bonds.", "properties": {}}, "caveats": ["By our own rule, a cell is partly crystallised if its cations' strongest Bragg peak is over half a perfect crystal's. Glassy ones have 0.15 to 0.4 of it, and some lie between.", "The hybrid's gaps of these glasses can miss those of real films by about 2 eV either way. Silica's is 9.9 eV against a measured 8.9 (Afanas'ev and Stesmans, 2000)."], "quench_ps": 13.8, "partly_crystallised": false, "density_g_cm3": 5.962, "optical_permittivity_zz": 4.166, "gap_ev": {"r2scan": 3.731, "hse06": 4.741, "dielectric_dependent_pbe0": 5.388, "dielectric_dependent_pbe0_with_vibrations": 5.113}, "cations": {"La": {"anions_around": 6.176, "median_bond_angstrom": 2.456}, "Zn": {"anions_around": 4.0, "median_bond_angstrom": 1.977}}, "largest_force_left_ev_angstrom": 0.036, "structure_from_learned_potential": {"lattice_angstrom": [[11.826, 0.0, 0.0], [0.0, 11.826, 0.0], [0.0, 0.0, 11.826]], "sites_fractional": [["La", 0.5964, 0.9881, 0.4262], ["Zn", 0.0374, 0.192, 0.9037], ["La", 0.774, 0.8513, 0.0864], ["La", 0.786, 0.8345, 0.7049], ["O", 0.89, 0.2482, 0.9025], ["La", 0.0731, 0.9512, 0.0948], ["La", 0.7496, 0.0905, 0.899], ["La", 0.4593, 0.7275, 0.678], ["O", 0.3866, 0.3641, 0.3622], ["La", 0.3362, 0.9411, 0.2402], ["O", 0.8214, 0.7759, 0.9028], ["O", 0.1303, 0.2987, 0.8134], ["La", 0.478, 0.8481, 0.9636], ["Zn", 0.0989, 0.0671, 0.3721], ["O", 0.7702, 0.9444, 0.5104], ["O", 0.4548, 0.3003, 0.1355], ["O", 0.8202, 0.3906, 0.3902], ["La", 0.9407, 0.0427, 0.5702], ["O", 0.101, 0.636, 0.4021], ["Zn", 0.2869, 0.6816, 0.1597], ["La", 0.1016, 0.4345, 0.0961], ["O", 0.9322, 0.4894, 0.5786], ["La", 0.7408, 0.2488, 0.5195], ["O", 0.1272, 0.0676, 0.9379], ["O", 0.0089, 0.7891, 0.7345], ["La", 0.1844, 0.2005, 0.6451], ["La", 0.0227, 0.3502, 0.4452], ["O", 0.8874, 0.0211, 0.1045], ["La", 0.4239, 0.2315, 0.4921], ["La", 0.8515, 0.1851, 0.2189], ["O", 0.3193, 0.6075, 0.6], ["La", 0.258, 0.4671, 0.7323], ["O", 0.3741, 0.3128, 0.6556], ["La", 0.5525, 0.1227, 0.137], ["O", 0.4693, 0.6481, 0.875], ["O", 0.714, 0.63, 0.3717], ["La", 0.1741, 0.922, 0.7958], ["La", 0.4325, 0.4929, 0.0152], ["O", 0.8912, 0.7284, 0.2016], ["La", 0.5492, 0.3347, 0.7591], ["O", 0.4865, 0.8904, 0.55], ["O", 0.5715, 0.1624, 0.8398], ["O", 0.1146, 0.825, 0.9611], ["O", 0.3634, 0.8616, 0.789], ["O", 0.1698, 0.4145, 0.5592], ["O", 0.6042, 0.8754, 0.7905], ["O", 0.9716, 0.2397, 0.6078], ["O", 0.8363, 0.0216, 0.7394], ["O", 0.9116, 0.3779, 0.1511], ["O", 0.1879, 0.2757, 0.0706], ["La", 0.768, 0.3832, 0.0057], ["La", 0.8461, 0.5374, 0.2566], ["O", 0.1894, 0.8064, 0.2133], ["O", 0.1122, 0.0212, 0.6403], ["La", 0.5748, 0.3764, 0.2906], ["O", 0.605, 0.4446, 0.9141], ["O", 0.6649, 0.8658, 0.2784], ["O", 0.4004, 0.5892, 0.2626], ["Zn", 0.0982, 0.7817, 0.3411], ["O", 0.6731, 0.4991, 0.167], ["O", 0.7145, 0.2092, 0.0717], ["O", 0.624, 0.7249, 0.0502], ["La", 0.5688, 0.687, 0.2351], ["O", 0.0236, 0.9146, 0.3981], ["O", 0.6741, 0.1859, 0.3158], ["O", 0.9542, 0.1571, 0.3847], ["O", 0.0811, 0.5514, 0.7707], ["O", 0.5794, 0.1358, 0.5709], ["O", 0.7393, 0.3639, 0.682], ["O", 0.382, 0.0337, 0.0662], ["O", 0.5902, 0.3675, 0.4879], ["O", 0.8597, 0.7134, 0.5524], ["La", 0.6735, 0.6312, 0.8802], ["La", 0.3063, 0.1889, 0.9374], ["O", 0.1494, 0.4014, 0.2815], ["O", 0.4402, 0.0914, 0.3194], ["O", 0.1777, 0.0579, 0.2274], ["La", 0.4875, 0.0166, 0.7159], ["O", 0.632, 0.9777, 0.0239], ["La", 0.2771, 0.5267, 0.4126], ["La", 0.9432, 0.3892, 0.7503], ["La", 0.8363, 0.8081, 0.3836], ["La", 0.0445, 0.6497, 0.5953], ["O", 0.3081, 0.0947, 0.7663], ["O", 0.2428, 0.5633, 0.0578], ["O", 0.3744, 0.3757, 0.8822], ["O", 0.6525, 0.6537, 0.6841], ["La", 0.7431, 0.5402, 0.5496], ["O", 0.2061, 0.1813, 0.4397], ["O", 0.8625, 0.5212, 0.8991], ["La", 0.2749, 0.2424, 0.2465], ["La", 0.9988, 0.6828, 0.8985], ["O", 0.4159, 0.7926, 0.1432]]}, "structure_after_r2scan": {"lattice_angstrom": [[11.535, 0.082, -0.128], [0.082, 11.843, 0.042], [-0.128, 0.042, 11.959]], "sites_fractional": [["La", 0.5733, 0.0036, 0.4312], ["Zn", 0.0542, 0.2127, 0.9354], ["La", 0.7919, 0.8352, 0.0745], ["La", 0.783, 0.8347, 0.7083], ["O", 0.8981, 0.2718, 0.9316], ["La", 0.0972, 0.9777, 0.0762], ["La", 0.7741, 0.1032, 0.918], ["La", 0.4422, 0.7374, 0.6705], ["O", 0.3976, 0.3586, 0.3646], ["La", 0.3456, 0.9025, 0.2402], ["O", 0.8228, 0.7638, 0.8992], ["O", 0.134, 0.316, 0.8322], ["La", 0.479, 0.8421, 0.9605], ["Zn", 0.1064, 0.0461, 0.3921], ["O", 0.7541, 0.9556, 0.5222], ["O", 0.4224, 0.2559, 0.1181], ["O", 0.9067, 0.3604, 0.2225], ["La", 0.9387, 0.0286, 0.5768], ["O", 0.0809, 0.6339, 0.3831], ["Zn", 0.2669, 0.6732, 0.1638], ["La", 0.0977, 0.4147, 0.1141], ["O", 0.9319, 0.4762, 0.5433], ["La", 0.7454, 0.2331, 0.53], ["O", 0.1411, 0.0742, 0.8919], ["O", 0.9997, 0.7855, 0.728], ["La", 0.1644, 0.1824, 0.6894], ["La", 0.042, 0.323, 0.4528], ["O", 0.8992, 0.0241, 0.0831], ["La", 0.3858, 0.2657, 0.5335], ["La", 0.8564, 0.1697, 0.2262], ["O", 0.2649, 0.6297, 0.5989], ["La", 0.2632, 0.4721, 0.7388], ["O", 0.4354, 0.413, 0.6403], ["La", 0.5559, 0.0972, 0.1327], ["O", 0.4471, 0.6433, 0.862], ["O", 0.7376, 0.628, 0.3521], ["La", 0.1576, 0.8932, 0.7951], ["La", 0.4399, 0.5094, 0.0129], ["O", 0.91, 0.7629, 0.2302], ["La", 0.5562, 0.3301, 0.7776], ["O", 0.4771, 0.9038, 0.5661], ["O", 0.5805, 0.1518, 0.868], ["O", 0.088, 0.8269, 0.9643], ["O", 0.3607, 0.8849, 0.7919], ["O", 0.1982, 0.3692, 0.5812], ["O", 0.5987, 0.8473, 0.7918], ["O", 0.9659, 0.2266, 0.6256], ["O", 0.8242, 0.023, 0.7502], ["O", 0.945, 0.5488, 0.0853], ["O", 0.1562, 0.2253, 0.0763], ["La", 0.7809, 0.4124, 0.0358], ["La", 0.9148, 0.5639, 0.2803], ["O", 0.1775, 0.8068, 0.2017], ["O", 0.12, 0.0035, 0.6421], ["La", 0.5763, 0.3374, 0.2745], ["O", 0.6151, 0.4477, 0.9223], ["O", 0.6247, 0.8638, 0.2905], ["O", 0.3754, 0.6548, 0.3144], ["Zn", 0.0646, 0.7895, 0.3138], ["O", 0.5984, 0.487, 0.1604], ["O", 0.7081, 0.2318, 0.0986], ["O", 0.6362, 0.7116, 0.0486], ["La", 0.5675, 0.6733, 0.2338], ["O", 0.0142, 0.9096, 0.4167], ["O", 0.68, 0.1542, 0.3247], ["O", 0.9407, 0.1529, 0.4063], ["O", 0.0698, 0.5488, 0.7596], ["O", 0.5633, 0.1585, 0.5752], ["O", 0.7342, 0.3617, 0.6736], ["O", 0.3806, 0.0011, 0.0655], ["O", 0.6815, 0.3806, 0.4319], ["O", 0.8454, 0.7155, 0.5528], ["La", 0.6654, 0.631, 0.8601], ["La", 0.3235, 0.1985, 0.9473], ["O", 0.1535, 0.3943, 0.2994], ["O", 0.4318, 0.078, 0.3014], ["O", 0.1834, 0.035, 0.2499], ["La", 0.5018, 0.0232, 0.7242], ["O", 0.6502, 0.9672, 0.0252], ["La", 0.2728, 0.535, 0.4135], ["La", 0.9343, 0.3908, 0.75], ["La", 0.8085, 0.8181, 0.3913], ["La", 0.0415, 0.6539, 0.5896], ["O", 0.3627, 0.176, 0.7348], ["O", 0.2427, 0.5396, 0.0819], ["O", 0.3787, 0.3773, 0.8881], ["O", 0.628, 0.6489, 0.6656], ["La", 0.7325, 0.5404, 0.5412], ["O", 0.1969, 0.1724, 0.4546], ["O", 0.8424, 0.52, 0.8667], ["La", 0.2782, 0.214, 0.2565], ["La", 0.9927, 0.6576, 0.9089], ["O", 0.4066, 0.7522, 0.1141]]}, "run_times": ["r²SCAN and HSE06 on the channel's crystal in our DFT code (8 atoms): 49 s on 16 vCPUs (AMD EPYC).", "melt, quench and vibrations of the glass with PET-MAD, 6 runs (93 atoms): 1,707 to 2,538 s each on 4 vCPUs (AMD EPYC).", "r²SCAN relaxation of the glass in our DFT code, 6 runs (93 atoms): 210 to 1,555 s each on 16 vCPUs (AMD EPYC, Intel Xeon).", "levels of the glass in our DFT code, once with HSE06 and twice with dielectric-dependent PBE0, 6 runs (93 atoms): 296 to 939 s each on 16 vCPUs (AMD EPYC, Intel Xeon).", "melt and quench of the insulator on the channel with PET-MAD, 10 runs (215 atoms): 622 to 1,944 s each on 16 vCPUs (AMD EPYC, Intel Xeon).", "r²SCAN relaxation of the stack in our DFT code, 10 runs (215 atoms): 263 to 791 s each on 16 vCPUs (AMD EPYC, Intel Xeon)."]}